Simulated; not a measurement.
{"material": "amorphous Hf₉₅Al₅ oxide", "nominal_atomic_percent": {"Al": 1.68, "Hf": 31.93, "O": 66.39}, "how_its_cells_were_made": "The learned potential PET-MAD-S 1.6 cooled 6 melts of about 101 atoms (starting temperature 4300 to 4500 K) at 94 to 98 K/ps, with its pressure corrected to DFT's, to 45% of their starting temperature, and then to 300 K in a few ps. VASP, in r²SCAN+rVV10 without spin, then relaxed each glass's atoms and volume at 0 K. Springs kept the hot anions from pairing. So fast a quench leaves more disorder than a real glass has, and the composition may really crystallise or unmix.", "cell": "Number 2 of 6. One cell's values scatter about the glass's.", "atoms_in_the_cell": {"Al": 2, "Hf": 32, "O": 67}, "structure": {"method": "A learned potential's quench, last relaxed in r²SCAN+rVV10 by our DFT code.", "cubic_cell_side_angstrom": 10.646, "positions_angstrom": {"Al": [[0.05, 10.13, 9.46], [4.62, 4.57, 2.3]], "Hf": [[6.58, 8.59, 8.85], [6.89, 9.67, 4.24], [4.94, 1.71, 4.16], [9.22, 6.87, 10.2], [0.38, 7.79, 6.87], [8.14, 5.9, 4.68], [4.24, 6.46, 10.04], [5.38, 6.63, 6.68], [2.05, 10.52, 5.62], [10.1, 4.84, 7.51], [1.51, 7.68, 0.81], [1.71, 4.44, 0.07], [3.81, 1.8, 0.16], [9.26, 9.67, 1.2], [3.68, 3.8, 8.06], [9.06, 0.08, 6.9], [1.78, 10.5, 2.21], [7.46, 2.29, 2.12], [3.73, 7.84, 3.68], [9.66, 4.9, 2.08], [7.01, 4.61, 9.77], [2.32, 4.98, 5.26], [3.14, 9.55, 8.6], [2.02, 2.76, 3.02], [4.85, 9.83, 1.13], [0.87, 2.12, 8.23], [6.59, 6.97, 1.95], [10.07, 2.38, 4.91], [5.44, 0.88, 7.34], [9.75, 8.32, 4.01], [7.63, 1.05, 9.82], [7.4, 3.36, 6.55]], "O": [[9.63, 0.94, 8.98], [2.53, 7.97, 9.78], [5.32, 5.05, 8.7], [3.88, 5.16, 6.48], [5.64, 8.82, 2.74], [0.33, 0.89, 6.24], [3.01, 1.57, 4.61], [4.87, 7.9, 5.29], [2.34, 2.73, 9.64], [0.78, 3.89, 1.82], [6.67, 0.82, 3.24], [0.72, 1.08, 3.56], [7.64, 5.3, 2.76], [2.07, 1.64, 1.36], [0.38, 8.75, 2.36], [2.8, 6.1, 0.91], [5.5, 2.61, 6.05], [5.59, 0.1, 5.39], [7.29, 10.51, 7.9], [3.03, 8.71, 1.77], [4.09, 0.67, 2.35], [8.26, 1.66, 5.65], [8.68, 5.03, 0.29], [3.57, 3.64, 1.11], [5.79, 0.78, 0.3], [7.04, 2.3, 8.23], [2.18, 8.75, 6.98], [8.45, 9.52, 5.51], [2.11, 3.17, 6.99], [1.5, 0.18, 8.73], [9.09, 3.02, 3.03], [4.58, 2.15, 8.83], [4.64, 7.59, 8.37], [9.03, 4.24, 5.46], [1.0, 5.79, 6.57], [7.31, 6.76, 9.61], [0.37, 10.58, 0.61], [10.01, 2.86, 7.08], [8.67, 9.8, 3.08], [5.71, 3.18, 2.83], [3.44, 4.06, 3.68], [8.44, 7.7, 1.33], [8.51, 0.93, 1.03], [5.66, 5.39, 0.7], [7.17, 2.91, 0.18], [0.27, 3.99, 9.17], [0.44, 9.06, 5.23], [5.1, 10.02, 8.74], [0.9, 3.67, 4.52], [10.1, 6.66, 8.42], [3.3, 10.48, 10.58], [10.48, 8.49, 10.34], [10.1, 9.3, 7.9], [6.61, 5.2, 5.8], [3.48, 0.33, 7.02], [2.32, 6.63, 4.23], [0.25, 6.05, 0.61], [4.89, 6.25, 2.93], [9.45, 7.06, 5.73], [6.95, 7.76, 7.15], [2.82, 5.24, 9.17], [9.95, 6.3, 3.4], [2.71, 9.61, 4.02], [7.93, 9.59, 10.18], [8.13, 4.65, 8.04], [7.49, 7.64, 3.89], [5.46, 8.05, 0.25]]}}, "density": {"method": "The volume that VASP's r²SCAN+rVV10 gave after the learned potential's quench.", "known_error": "It was 4% from the measured density (root mean square) in 45 oxide glasses and dense films.", "g_per_cm3": 9.41}, "thermal_conductivity": {"method": "Calculated by the harmonic theory of Allen and Feldman, in r²SCAN+rVV10 without spin, by our plane-wave PAW DFT code. That relaxed the cell's atoms again at its volume, to 0.003 eV/Å, and found its force constants by perturbation theory, at 500 eV and Γ. They were interpolated to 4×4×4 wavevectors, with the long-ranged forces of the Born charges. A mode's diffusivity sums its couplings to the others by the heat flux, and we gave that sum's delta function a Gaussian's standard deviation of 1.1 meV, which is four spacings of the lower half of the modes. The modes have Bose–Einstein statistics, and the structure is frozen at every temperature. Anharmonicity, the long free paths of sound waves, any electrons' heat and a film's interfaces are left out.", "known_error": "It usually reads low, and it failed its check on films. For about 55 bulk oxide glasses at room temperature, it gave a median 0.8 of the measured value, and 0.65 to 1.1 for eight in ten. About a quarter of those were measured as diffusivities, which we multiplied by our own heat capacities. For 19 oxide and nitride films the median was 0.8 too, but that range was 0.5 to 1.6, and it predicted the changes between one laboratory's films no better than assuming none. In–Zn and In–Ga–Zn oxides read 0.45 to 0.75, and no oxide of Hf or Zr could be checked. Other temperatures are nearly unchecked, and the cold values can be much lower still, as Si₃N₄'s was at 100 K.", "at_300_k_w_per_m_k": 0.858, "along_x_y_and_z_at_300_k_w_per_m_k": [0.813, 0.917, 0.843], "by_temperature_w_per_m_k": {"100 K": 0.418, "150 K": 0.578, "200 K": 0.701, "250 K": 0.792, "300 K": 0.858, "400 K": 0.941, "500 K": 0.987, "600 K": 1.02}}, "dielectric_response": {"method": "Perturbation theory in r²SCAN+rVV10 by our DFT code, on a shifted 2×2×2 mesh, with the ions' part from the harmonic modes at Γ. One soft mode can dominate that part in a cell.", "known_error": "These weren't themselves checked against measurements. In 356 oxide cells both constants were a median 2% above those of a method in VASP, whose static constant erred by about 25% against measured oxides. That one was 1.6 to 1.8 times too high for five of nine films with much La or Zr, and only 0.4 to 0.6 of the four highest measured constants, those of Nb₂O₅, SrTa₂O₆, LaLuO₃ and a bismuth borate.", "electronic_dielectric_constant": 4.4, "static_dielectric_constant": 20.2, "mean_born_charges_e": {"Al": 3.24, "Hf": 5.02, "O": -2.5}}, "run_times": ["r²SCAN+rVV10 relaxation, perturbation theory with a field and Allen–Feldman sums in our DFT code (101 atoms): 1,009 s on 16 vCPUs (AMD EPYC)."]}